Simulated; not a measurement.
{"property": "hyperfine couplings of a paramagnetic defect, as ESR and ENDOR would see them", "host": "wurtzite AlN", "formula": "AlN", "defect": "B on a site of Al next to O on a site of N", "symbol": "B_Al–O_N", "charge": 0, "spin_S": "1/2", "method": "Every coupling is calculated by DFT, and not measured, in the plane-wave PAW program VASP 6.6.1 (a patched build), with the tensors as in Szász, Hornos, Marsman and Gali (Phys. Rev. B 88, 075202). Each is under its method's name: the screened hybrid HSE06; DD-PBE0, an unscreened hybrid with a share of 1/ε∞ = 0.236 of exact exchange (with ε∞ from r²SCAN in our DFT code); the meta-GGA r²SCAN; or the GGA PBEsol. With less exact exchange a trapped carrier tends to spread further. The cell has 160 sites, on r²SCAN's lattice from our DFT code, with the Γ point alone, a cutoff of 400 eV and the PAW files Al_GW, B, N and O. The starting structure and the spin came from an earlier search over sites, shapes and spins, in r²SCAN and HSE06 in our DFT code. HSE06 relaxed it at that spin, aiming at forces under 0.05 eV/Å. Each method was then made self-consistent at that one structure and spin, from HSE06's orbitals. To show the one k-point's error, which is probably smaller in the hybrids, PBEsol was also run on a 2×2×2 Monkhorst–Pack mesh. The contact term includes VASP's perturbative term for the core's polarisation at B, N and O, which VASP finds with a GGA's potential in every method. It leaves out the frozen core's polarisation at Al. The calculation is scalar-relativistic, with no spin–orbit coupling, and so has no g shift and no orbital term. It has no vibrations either. Nuclear spins, moments and abundances are from EasySpin's table, after Stone (IAEA INDC(NDS)-0658 and 0650).", "lab_check": "For nuclei other than transition-metal guests' own, the method passed its check against 73 measured couplings of 45 centres: HSE06's median error in a coupling's size was 7%, with 65 within 30%. DD-PBE0's was 7%, r²SCAN's 10% and PBEsol's 19%. HSE06's median error in 16 measured quadrupole couplings' sizes was 8%, and 58 of 71 centres had the point group of their source's model. Signs weren't checked, and many of the measured values were read from abstracts or from others' tables. Another 8 measured centres have no finished calculation.", "known_error": "In tests in HSE06 on a few centres, the largest coupling of the atom with the most spin changed by up to 7% in a cell twice as large (5 centres, in SiC, AlN, Si₃N₄ and HfO₂), by up to 3% with a higher cutoff and finer grids (9 centres), and by under 1% when relaxed further (10). In the first two of those tests, weaker couplings changed by up to 11% and 6%. All of those were at the Γ point. For five more centres in smaller cells of InGaZnO₄, In₂O₃ and ZnO, three of them at a mean-value point, the higher cutoff and finer grids changed none by over 4%. In narrower gaps the spin reaches further, and the errors are larger: for Se⁺ in Si, in PBEsol, 512 sites on a mesh changed the nearest Si's coupling by about 20%, and a weaker one by over a factor of two. Each PAW file was tested on a few small radicals or free ions, against all-electron X2C in PySCF in the same functional, with the coupling's operator by our own code. Each isotope below has VASP's error in a for the worst test with s-like spin, and for the worst with pure p or d spin, whose a comes from polarisation alone, where there was such a test. Those errors are percentages of the all-electron HSE06 value, and a positive one lies on the side away from zero. With p or d spin, much of r²SCAN's and PBEsol's difference from HSE06 in a is this error in the core's treatment, so b and the atoms' spins compare the functionals more fairly. The field gradients weren't tested in that way. Quadrupole couplings of B, Zn, Ga, Ge and In may be somewhat off. Searching 61 defects again, with three times the random moves, found a lower state at 7 of their 183 stable charges (4%).", "definitions": "Couplings are for H = S·A·I, with the state's whole spin S, and include the sign of the isotope's magnetic moment. The isotropic part a is the contact term. The axial part b is half of the dipolar principal value of largest size, so an axial tensor has a + 2b along its axis and a − b across it. At g = 2, 28.0 MHz splits a line by 1 mT. Vzz is the electric field gradient's principal value of largest size, and η is |Vxx − Vyy|/|Vzz|. In the methods other than HSE06, b and Vzz are from the principal values whose axes lie nearest to HSE06's. An atom's spin is the net spin, in electrons, of all the space that is nearer to it than to any other atom, so a vacancy's is shared among its neighbours. The parts by angular momentum are those within its PAW sphere, which misses much of a diffuse orbital and can take in some of a neighbour's. Places are in Å from the defect's middle. They and the axes are in the Cartesian frame of the primitive cell below. A small v is a vacancy.", "notes": ["The quadrupole coupling of Al may be somewhat too small, through its PAW file."], "structure_in_HSE06": {"in_words": "One B lies 0.75 Å from a 4-fold site of Al, with 3 N at 1.59 to 1.60 Å and 1 Al at 2.46 Å. One O lies 0.32 Å from a 4-fold site of N, with 3 Al at 1.82 to 1.83 Å. Those two atoms are 2.96 Å apart.", "atoms_as_element_x_y_z_spin": ["B -1.22 -0.70 0.47 0.49", "O 1.22 0.70 -0.47 0.00", "N -2.02 0.44 -0.30 0.05", "N -0.64 -1.97 -0.30 0.05", "N -0.68 -0.39 1.95 0.03", "Al 0.99 2.38 0.20 0.00", "Al 2.56 -0.33 0.20 0.00", "Al 0.98 0.57 -2.28 0.00", "Al -3.65 -0.42 0.27 0.07", "Al -2.19 -2.96 0.27 0.07"]}, "spin_on_all_atoms_by_element": {"HSE06": {"Al": 0.26, "B": 0.49, "N": 0.25, "O": 0.0}, "DD-PBE0": {"Al": 0.26, "B": 0.49, "N": 0.25, "O": 0.0}, "r²SCAN": {"Al": 0.25, "B": 0.49, "N": 0.26, "O": 0.0}, "PBEsol": {"Al": 0.28, "B": 0.44, "N": 0.28, "O": 0.0}, "PBEsol on the mesh": {"Al": 0.28, "B": 0.45, "N": 0.27, "O": 0.0}}, "isotopes": {"¹¹B": {"I": "3/2", "γ/2π_MHz/T": 13.663, "Q_barn": 0.04059, "natural_abundance_percent": 80.1, "tests_on_radicals": {"with s-like spin": {"all_electron_a_in_HSE06_MHz": 375, "VASP's_error_percent": {"HSE06": 1, "r²SCAN": 2, "PBEsol": 4}}, "with pure p spin": {"all_electron_a_in_HSE06_MHz": -22.0, "VASP's_error_percent": {"HSE06": 99, "r²SCAN": -81, "PBEsol": 5}}, "VASP's_error_in_b_in_HSE06_percent": 2}}, "¹⁷O": {"I": "5/2", "γ/2π_MHz/T": -5.774, "Q_barn": -0.0256, "natural_abundance_percent": 0.038, "tests_on_radicals": {"with s-like spin": {"all_electron_a_in_HSE06_MHz": -275, "VASP's_error_percent": {"HSE06": 3, "r²SCAN": 15, "PBEsol": 6}}, "with pure p spin": {"all_electron_a_in_HSE06_MHz": -58.8, "VASP's_error_percent": {"HSE06": 5, "r²SCAN": 69, "PBEsol": 19}}, "VASP's_error_in_b_in_HSE06_percent": 2}}, "²⁷Al": {"I": "5/2", "γ/2π_MHz/T": 11.103, "Q_barn": 0.1466, "natural_abundance_percent": 100.0, "tests_on_radicals": {"with s-like spin": {"all_electron_a_in_HSE06_MHz": 640, "VASP's_error_percent": {"HSE06": -1, "r²SCAN": -5, "PBEsol": 0}}, "with pure p spin": {"all_electron_a_in_HSE06_MHz": -118, "VASP's_error_percent": {"HSE06": 4, "r²SCAN": 11, "PBEsol": -4}}, "VASP's_error_in_b_in_HSE06_percent": 0}}, "¹⁴N": {"I": "1", "γ/2π_MHz/T": 3.078, "Q_barn": 0.02044, "natural_abundance_percent": 99.632, "tests_on_radicals": {"with s-like spin": {"all_electron_a_in_HSE06_MHz": 127, "VASP's_error_percent": {"HSE06": 2, "r²SCAN": 13, "PBEsol": 5}}, "with pure p spin": {"all_electron_a_in_HSE06_MHz": 26.2, "VASP's_error_percent": {"HSE06": 6, "r²SCAN": 67, "PBEsol": 22}}, "VASP's_error_in_b_in_HSE06_percent": 3}}}, "about_the_shells": "No symmetry was imposed on the runs. The approximate point group has those of the crystal's operations that keep the nearby atoms within 0.07 Å (0.2 Å in a flexible network, if its bonds match), and the main spins and their couplings within 15%, in HSE06 or on a mesh if one was run. Spins and tensors are averaged over it, since the supercell and its k-point often have less symmetry than the defect. Where they split like nuclei by more than that, the group found is too low. A shell is the nuclei of one element that lie about as far from the defect's middle and whose principal values match within about 5% of the largest, by symmetry or by chance. Its values are their mean, and its place, neighbours and axis are those of one of them. Only the defect's own atoms, those with the most spin and the most strongly coupled are given, and none that lies nearly as close to the defect's image in the next cell. The values are for one frozen structure, whose spin can be gathered on fewer atoms than ESR finds. A real centre that hops or tunnels between like distortions shows their average, and one on another of the host's sites may differ.", "approximate_point_group": "Cs", "shells": [{"nucleus": "¹¹B", "count": 1, "role": "the defect's own and the one with the most spin in HSE06", "place_Å": "-1.22 -0.70 0.47", "neighbours": "3 N at 1.59 to 1.60 Å and 1 Al at 2.46 Å", "spin_on_each_atom": {"HSE06": 0.488, "DD-PBE0": 0.487, "r²SCAN": 0.492, "PBEsol": 0.435, "PBEsol on the mesh": 0.448}, "spin_in_its_sphere_in_HSE06": {"s": 0.032, "p": 0.242}, "isotropic_a_MHz": {"HSE06": 111, "DD-PBE0": 110, "r²SCAN": 147, "PBEsol": 93.6, "PBEsol on the mesh": 91.8}, "core's_part_of_a_in_HSE06_MHz": -45.4, "axial_b_MHz": {"HSE06": 33.8, "DD-PBE0": 33.8, "r²SCAN": 34.9, "PBEsol": 30.3, "PBEsol on the mesh": 31.3}, "principal_values_in_HSE06_MHz": [179, 77.3, 77.2], "axis_of_b_in_HSE06": "0.82 0.47 -0.31", "quadrupole_coupling_eQVzz/h_MHz": {"HSE06": -0.06, "DD-PBE0": -0.06, "r²SCAN": 0.0, "PBEsol": -0.11, "PBEsol on the mesh": -0.06}}, {"nucleus": "¹⁷O", "count": 1, "role": "the defect's own", "place_Å": "1.22 0.70 -0.47", "from_the_nearest_atom_with_the_most_spin_Å": 2.96, "neighbours": "3 Al at 1.82 to 1.83 Å", "spin_on_each_atom": {"HSE06": 0.002, "DD-PBE0": 0.002, "r²SCAN": 0.002, "PBEsol": 0.002, "PBEsol on the mesh": 0.003}, "isotropic_a_MHz": {"HSE06": -0.31, "DD-PBE0": -0.31, "r²SCAN": -0.49, "PBEsol": 0.07, "PBEsol on the mesh": -0.27}, "core's_part_of_a_in_HSE06_MHz": 0.04, "axial_b_MHz": {"HSE06": -0.24, "DD-PBE0": -0.24, "r²SCAN": -0.29, "PBEsol": -0.2, "PBEsol on the mesh": -0.23}, "principal_values_in_HSE06_MHz": [-0.8, -0.08, -0.07], "axis_of_b_in_HSE06": "0.78 0.45 -0.44", "quadrupole_coupling_eQVzz/h_MHz": {"HSE06": 3.32, "DD-PBE0": 3.29, "r²SCAN": 3.17, "PBEsol": 3.07, "PBEsol on the mesh": 3.06}, "η_in_HSE06": 0.02}, {"nucleus": "²⁷Al", "count": 1, "place_Å": "0.90 0.52 2.62", "from_the_nearest_atom_with_the_most_spin_Å": 3.25, "neighbours": "4 N at 1.88 to 1.94 Å", "spin_on_each_atom": {"HSE06": 0.021, "DD-PBE0": 0.021, "r²SCAN": 0.022, "PBEsol": 0.023, "PBEsol on the mesh": 0.021}, "spin_in_its_sphere_in_HSE06": {"s": 0.008, "p": 0.008, "d": 0.001}, "isotropic_a_MHz": {"HSE06": 74.7, "DD-PBE0": 74.9, "r²SCAN": 78.7, "PBEsol": 85.1, "PBEsol on the mesh": 79.4}, "axial_b_MHz": {"HSE06": 3.3, "DD-PBE0": 3.3, "r²SCAN": 3.31, "PBEsol": 3.09, "PBEsol on the mesh": 3.16}, "principal_values_in_HSE06_MHz": [81.3, 71.5, 71.4], "axis_of_b_in_HSE06": "0.82 0.47 0.33", "quadrupole_coupling_eQVzz/h_MHz": {"HSE06": -2.38, "DD-PBE0": -2.38, "r²SCAN": -2.33, "PBEsol": -2.46, "PBEsol on the mesh": -2.45}, "η_in_HSE06": 0.7}, {"nucleus": "²⁷Al", "count": 2, "place_Å": "0.91 -2.96 0.24", "from_the_nearest_atom_with_the_most_spin_Å": 3.11, "neighbours": "4 N at 1.89 to 1.92 Å", "spin_on_each_atom": {"HSE06": 0.013, "DD-PBE0": 0.013, "r²SCAN": 0.014, "PBEsol": 0.015, "PBEsol on the mesh": 0.015}, "spin_in_its_sphere_in_HSE06": {"s": 0.003, "p": 0.003, "d": 0.002}, "isotropic_a_MHz": {"HSE06": 22.5, "DD-PBE0": 22.6, "r²SCAN": 24.0, "PBEsol": 26.7, "PBEsol on the mesh": 21.5}, "axial_b_MHz": {"HSE06": 1.52, "DD-PBE0": 1.52, "r²SCAN": 1.58, "PBEsol": 1.48, "PBEsol on the mesh": 1.5}, "principal_values_in_HSE06_MHz": [25.6, 21.3, 20.7], "axis_of_b_in_HSE06": "0.39 -0.56 0.73", "quadrupole_coupling_eQVzz/h_MHz": {"HSE06": 1.86, "DD-PBE0": 1.86, "r²SCAN": 1.82, "PBEsol": 1.81, "PBEsol on the mesh": 1.86}, "η_in_HSE06": 0.47}, {"nucleus": "²⁷Al", "count": 2, "place_Å": "-2.16 -4.85 2.72", "from_the_nearest_atom_with_the_most_spin_Å": 4.82, "neighbours": "4 N at 1.87 to 1.90 Å", "spin_on_each_atom": {"HSE06": 0.005, "DD-PBE0": 0.005, "r²SCAN": 0.005, "PBEsol": 0.005, "PBEsol on the mesh": 0.005}, "spin_in_its_sphere_in_HSE06": {"s": 0.002, "p": 0.002}, "isotropic_a_MHz": {"PBEsol": 19.7, "PBEsol on the mesh": 15.2}, "axial_b_MHz": {"HSE06": 0.83, "DD-PBE0": 0.83, "r²SCAN": 0.87, "PBEsol": 0.74, "PBEsol on the mesh": 0.85}, "principal_values_in_HSE06_MHz": [17.5, 15.0, 15.0], "axis_of_b_in_HSE06": "0.01 0.99 -0.17", "quadrupole_coupling_eQVzz/h_MHz": {"HSE06": 2.26, "DD-PBE0": 2.26, "r²SCAN": 2.21, "PBEsol": 2.16, "PBEsol on the mesh": 2.15}, "η_in_HSE06": 0.54}, {"nucleus": "²⁷Al", "count": 2, "place_Å": "-2.11 0.52 -2.22", "from_the_nearest_atom_with_the_most_spin_Å": 3.09, "neighbours": "4 N at 1.87 to 1.92 Å", "spin_on_each_atom": {"HSE06": 0.012, "DD-PBE0": 0.012, "r²SCAN": 0.012, "PBEsol": 0.014, "PBEsol on the mesh": 0.013}, "spin_in_its_sphere_in_HSE06": {"s": 0.002, "p": 0.002, "d": 0.002}, "isotropic_a_MHz": {"HSE06": 15.0, "DD-PBE0": 15.2, "r²SCAN": 16.3, "PBEsol": 19.1, "PBEsol on the mesh": 15.7}, "axial_b_MHz": {"HSE06": 1.17, "DD-PBE0": 1.17, "r²SCAN": 1.22, "PBEsol": 1.14, "PBEsol on the mesh": 1.2}, "principal_values_in_HSE06_MHz": [17.4, 14.2, 13.6], "axis_of_b_in_HSE06": "0.39 0.43 0.82", "quadrupole_coupling_eQVzz/h_MHz": {"HSE06": -2.4, "DD-PBE0": -2.4, "r²SCAN": -2.31, "PBEsol": -2.4, "PBEsol on the mesh": -2.35}, "η_in_HSE06": 0.94}, {"nucleus": "¹⁴N", "count": 2, "place_Å": "-2.02 0.44 -0.30", "from_the_nearest_atom_with_the_most_spin_Å": 1.59, "neighbours": "1 B at 1.59 Å and 3 Al at 1.92 Å", "spin_on_each_atom": {"HSE06": 0.051, "DD-PBE0": 0.051, "r²SCAN": 0.049, "PBEsol": 0.051, "PBEsol on the mesh": 0.051}, "spin_in_its_sphere_in_HSE06": {"s": 0.004, "p": 0.018}, "isotropic_a_MHz": {"HSE06": 12.5, "DD-PBE0": 12.4, "PBEsol": 12.5, "PBEsol on the mesh": 9.71}, "core's_part_of_a_in_HSE06_MHz": -1.28, "axial_b_MHz": {"HSE06": 2.37, "DD-PBE0": 2.37, "r²SCAN": 2.43, "PBEsol": 2.18, "PBEsol on the mesh": 2.24}, "principal_values_in_HSE06_MHz": [17.2, 10.3, 10.0], "axis_of_b_in_HSE06": "0.51 0.71 -0.49", "quadrupole_coupling_eQVzz/h_MHz": {"HSE06": 1.4, "DD-PBE0": 1.4, "r²SCAN": 1.42, "PBEsol": 1.34, "PBEsol on the mesh": 1.31}, "η_in_HSE06": 0.19}, {"nucleus": "²⁷Al", "count": 2, "place_Å": "-3.65 -0.42 0.27", "from_the_nearest_atom_with_the_most_spin_Å": 2.46, "neighbours": "4 N at 1.88 to 1.93 Å and 1 B at 2.46 Å", "spin_on_each_atom": {"HSE06": 0.067, "DD-PBE0": 0.068, "r²SCAN": 0.063, "PBEsol": 0.065, "PBEsol on the mesh": 0.068}, "spin_in_its_sphere_in_HSE06": {"s": -0.001, "p": 0.009, "d": 0.015}, "isotropic_a_MHz": {"HSE06": -11.1, "DD-PBE0": -10.5, "r²SCAN": -12.1, "PBEsol": -1.74, "PBEsol on the mesh": 0.08}, "axial_b_MHz": {"HSE06": 5.74, "DD-PBE0": 5.76, "r²SCAN": 5.53, "PBEsol": 5.64, "PBEsol on the mesh": 5.85}, "principal_values_in_HSE06_MHz": [-17.0, -16.7, 0.34], "axis_of_b_in_HSE06": "0.66 -0.61 0.43", "quadrupole_coupling_eQVzz/h_MHz": {"HSE06": -2.31, "DD-PBE0": -2.31, "r²SCAN": -2.26, "PBEsol": -2.22, "PBEsol on the mesh": -2.21}, "η_in_HSE06": 0.4}], "agreement_between_methods": {"about": "Each is against HSE06. The overlap is 1 − Σ|s − s′|/Σ(|s| + |s′|) over all atoms, and is 1 where their spins are the same. The counts and the mean are over the shells above that have a principal value of 5 MHz or more in HSE06, and the mean is of the changes' sizes, in the principal value whose axis lies nearest to that of HSE06's largest. DD-PBE0 has nearly HSE06's share of exact exchange in this host, so their agreement is little test.", "DD-PBE0": {"overlap_of_the_atoms'_spins": 1.0, "shells_with_the_same_sign_of_a": "7 of 7", "same_strongest_shell": true, "mean_change_in_the_largest_principal_value_percent": 1}, "r²SCAN": {"overlap_of_the_atoms'_spins": 0.98, "shells_with_the_same_sign_of_a": "7 of 7", "same_strongest_shell": true, "mean_change_in_the_largest_principal_value_percent": 10}, "PBEsol": {"overlap_of_the_atoms'_spins": 0.94, "shells_with_the_same_sign_of_a": "7 of 7", "same_strongest_shell": true, "mean_change_in_the_largest_principal_value_percent": 20}}, "host_crystal": {"space_group": "P6_3mc", "primitive_cell_Å": ["3.1071 0.0000 0.0000", "-1.5536 2.6908 0.0000", "0.0000 0.0000 4.9789"], "supercell_matrix": [[-4, 0, 0], [1, -2, 2], [2, 5, 0]], "nearest_image_Å": 12.4}, "run_times": ["a rough start in PBEsol or PBEsol+U, an HSE06 relaxation, and the couplings in HSE06 and then in the three other methods, and in PBEsol on a mesh, in VASP (160 atoms): 2,679 s on 16 vCPUs (AMD EPYC)."]}